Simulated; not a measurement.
{"formula": "HgZnSe2", "space_group": "Pmn2_1", "property": "phonon spectrum", "method": {"name": "harmonic phonons by finite displacements in r²SCAN+rVV10", "program": "Our DFT code for the forces and phonopy 4.13 for the interpolation, with our own scripts for the force constants and sums", "known_error": "In our tests of r²SCAN, 11 of 136 crystals with a measured structure had an imaginary mode, and in 7 crystals whose lowest mode was at 20i to 73i cm⁻¹, VASP's lay within 9 cm⁻¹ of it."}, "notes": ["The force constants are from frozen waves at 8 distinct wavevectors, on a superlattice that is at least 8 Å across. One further wave was calculated apart, and the interpolation doesn't use it.", "The LO–TO splitting is from Born charges and ε∞ found by perturbation theory in our DFT code with r²SCAN.", "The optical frequencies at Γ are without the shift of the longitudinal modes.", "The dispersion's lines are in the reciprocal axes of the conventional cell, and run from Γ up to the wave that doubles the primitive cell. A point with * is interpolated, which is least sure for the lowest branches, and can make a real mode imaginary. At ζ = 0 the longitudinal modes have their shift for that direction. On a superlattice under 10 Å across, a low mode with * can be off by half or more, as one was in our test of HfVGe. Here the interpolation may well make the lowest modes too soft.", "A negative frequency is an imaginary one.", "Wavevectors q are in the reciprocal axes of the conventional cell.", "The values leave out spin–orbit coupling."], "caution": "Some of these results are doubtful; see the notes after them.", "structure": {"cell": {"a": 4.133, "b": 8.349, "c": 5.893}, "sites": [["Hg", "2a", 0, 0.1431, 0], ["Zn", "2a", 0, 0.6184, 0.0017], ["Se", "2a", 0, 0.3952, 0.7301], ["Se", "2a", 0, 0.864, 0.7813]], "relaxed_in": "r²SCAN+rVV10", "starting_structure": "a calculated one from the Alexandria database"}, "values": {"has_imaginary_modes": null, "highest_frequency_cm-1": 233, "optical_frequencies_at_gamma_cm-1": [15, 24, 35, 49, 59, 62, 97, 119, 140, 155, 157, 161, 163, 168, 182, 198, 202, 202, 210, 215, 220], "highest_longitudinal_frequency_at_gamma_cm-1": 233, "frequencies_at_zone_boundary_cm-1": {"q = (0, 1/2, 0)": [14, 19, 26, 32, 33, 46, 58, 60, 70, 80, 122, 140, 146, 158, 166, 166, 175, 187, 199, 201, 207, 211, 222, 228], "q = (1/2, 0, 0)": [18, 18, 26, 26, 46, 46, 73, 73, 109, 109, 147, 147, 168, 168, 180, 180, 181, 181, 195, 195, 208, 208, 213, 213], "q = (0, 0, 1/2)": [20, 20, 25, 25, 41, 41, 53, 53, 92, 92, 130, 130, 149, 149, 163, 163, 182, 182, 199, 199, 210, 210, 221, 221], "q = (0, 1/2, 1/2)": [20, 20, 31, 31, 46, 46, 53, 53, 97, 97, 125, 125, 149, 149, 162, 162, 183, 183, 199, 199, 213, 213, 219, 219], "q = (1/2, 0, 1/2)": [21, 21, 27, 27, 49, 49, 67, 67, 112, 112, 153, 153, 165, 165, 172, 172, 182, 182, 196, 196, 208, 208, 212, 212], "q = (1/2, 1/2, 0)": [22, 22, 30, 30, 51, 51, 75, 75, 111, 111, 144, 144, 168, 168, 180, 180, 181, 181, 195, 195, 207, 207, 216, 216], "q = (1/2, 1/2, 1/2)": [24, 24, 34, 34, 53, 53, 72, 72, 107, 107, 149, 149, 168, 168, 173, 173, 181, 181, 198, 198, 205, 205, 217, 217]}, "dispersion_cm-1": {"(ζ, 0, 0)": {"ζ = 0": [0, 0, 0, 15, 24, 37, 49, 59, 62, 97, 119, 155, 157, 158, 161, 163, 168, 182, 202, 202, 210, 215, 218, 220], "ζ = 1/8*": [10, 12, 22, 24, 30, 43, 50, 61, 68, 100, 121, 153, 161, 162, 163, 164, 168, 181, 200, 205, 209, 214, 218, 219], "ζ = 1/4*": [4, 20, 30, 32, 34, 43, 57, 80, 80, 110, 128, 150, 164, 166, 168, 171, 171, 178, 196, 207, 208, 213, 214, 217], "ζ = 3/8*": [-4, 19, 29, 31, 40, 49, 62, 81, 99, 113, 139, 150, 166, 169, 174, 178, 178, 182, 190, 206, 208, 208, 213, 214], "ζ = 1/2": [18, 18, 26, 26, 46, 46, 73, 73, 109, 109, 147, 147, 168, 168, 180, 180, 181, 181, 195, 195, 208, 208, 213, 213]}, "(0, ζ, 0)": {"ζ = 0": [0, 0, 0, 15, 24, 35, 50, 59, 62, 101, 119, 140, 155, 157, 161, 168, 172, 187, 198, 202, 210, 211, 220, 226], "ζ = 1/8*": [6, 9, 16, 19, 26, 34, 49, 59, 63, 99, 119, 140, 154, 157, 162, 168, 173, 187, 199, 202, 209, 211, 221, 227], "ζ = 1/4*": [11, 16, 18, 29, 34, 36, 49, 59, 65, 93, 121, 140, 150, 158, 164, 167, 174, 187, 199, 202, 208, 211, 221, 227], "ζ = 3/8*": [14, 18, 23, 32, 33, 45, 54, 58, 68, 86, 122, 140, 147, 158, 166, 167, 175, 187, 199, 201, 207, 211, 222, 228], "ζ = 1/2": [14, 19, 26, 32, 33, 46, 58, 60, 70, 80, 122, 140, 146, 158, 166, 166, 175, 187, 199, 201, 207, 211, 222, 228]}, "(0, 0, ζ)": {"ζ = 0": [0, 0, 0, 15, 26, 35, 49, 59, 64, 97, 119, 140, 155, 157, 163, 168, 182, 183, 198, 202, 202, 212, 215, 233], "ζ = 1/8*": [10, 13, 16, 22, 27, 37, 46, 59, 62, 99, 121, 141, 151, 157, 164, 167, 183, 183, 198, 201, 203, 212, 215, 232], "ζ = 1/4*": [17, 17, 24, 25, 40, 42, 44, 58, 61, 103, 125, 141, 142, 155, 164, 165, 183, 183, 199, 201, 205, 211, 216, 229], "ζ = 3/8*": [19, 20, 24, 27, 38, 46, 48, 56, 74, 103, 128, 133, 145, 153, 163, 164, 183, 183, 199, 200, 208, 210, 218, 226], "ζ = 1/2": [20, 20, 25, 25, 41, 41, 53, 53, 92, 92, 130, 130, 149, 149, 163, 163, 182, 182, 199, 199, 210, 210, 221, 221]}}, "density_of_states": {"bin_width_cm-1": 20, "percent_of_modes": [4, 12, 9, 7, 3, 5, 4, 7, 18, 7, 20, 2], "percent_imaginary": 1.1}, "mean_frequency_cm-1": null, "zero_point_energy_meV_per_atom": null, "vibrational_entropy_J_per_K_mol_atoms": null, "isochoric_heat_capacity_J_per_K_mol_atoms": null}, "ground_state": {"method": "r²SCAN+rVV10", "program": "our DFT code", "energy_above_hull_meV_per_atom": 24, "magnetic_order": "none"}, "notes_on_the_results": {"notes": ["It isn't settled whether any mode is imaginary. Although no mode is imaginary at the wavevectors that were calculated, the interpolation makes 1.1% of the modes between them imaginary, down to 19i cm⁻¹. Calculated directly at q = (1/4, 1/2, 0), where it gave 19i, the lowest mode is 22 cm⁻¹. At its other dips, calculated directly, the lowest mode is 21 cm⁻¹ at q = (1/4, 0, 1/4).", "The zone's boundary is listed only where a wave doubles the cell. The softest mode there has 79% of its kinetic energy on Hg and 19% on Se, and moves the atoms mostly along a. Hg moves furthest.", "The sums over the modes don't count as values, since they need every mode to be real, which is in doubt. With every imaginary mode, which is 1.1% of all, taken as a real one of the same size, the sums over the zone give a mean frequency of 128 cm⁻¹, a zero-point energy of 23.7 meV per atom, and at 298 K an entropy of 44.0 and a heat capacity of 24.0 J/(K·mol of atoms).", "The remaining notes are on the crystal's structure and ground state.", "Another structure of this formula, one from Alexandria in space group I-42d, lies 7 meV per atom below the crystal.", "In r²SCAN+rVV10, a gap as narrow as this crystal's is often half the real one, or less."]}, "run_times": {"this_property": ["Our DFT code, r²SCAN+rVV10 single point, 2 runs (8 atoms): 37 s (300 k-points) and 44 s (256 k-points) on 4 vCPUs (AMD EPYC).", "Our DFT code, r²SCAN+rVV10 single point, 83 runs: from 14 s (8 atoms, 256 k-points) to 2.7 min (16 atoms, 128 k-points) on 16 vCPUs (AMD EPYC), summing to 66 min.", "Our DFT code, r²SCAN DFPT permittivity and Born charges with their ground state (8 atoms, 210 k-points, further k-points of its own for the field's response): 68 s on 16 vCPUs (AMD EPYC).", "phonopy, phonon spectrum and thermal properties from given force constants (8 atoms): 2 s on 4 vCPUs (Intel Xeon).", "phonopy, phonon density of states from given force constants (8 atoms): 2 s on 4 vCPUs (AMD EPYC).", "phonopy, phonon dispersion from given force constants (8 atoms): 1 s on 4 vCPUs (AMD EPYC).", "Together these used 18 vCPU-hours."]}}